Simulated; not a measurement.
{"formula": "K2PtCl6", "space_group": "Fm-3m", "property": "orbital make-up of the electronic states", "method": {"name": "r²SCAN+rVV10, with Löwdin's projections of the states", "program": "our DFT code", "known_error": "In our tests on 61 crystals, our DFT code and VASP agreed within 0.05 eV on a centre and 1 point on a share nine times in ten, but another choice of orbitals often changes a share by 10 to 60% of itself, and typically moves a centre by 0.1 eV, or by 0.3 for an early metal's d and 0.7 for a metal's p."}, "notes": ["Our DFT code projects the states on free atoms' orbitals, made orthogonal by Löwdin's method, and our own script averages over energy, so counts and shares are approximate.", "A shell's centre is the mean energy of the middle 80% of its filled states, over all its element's atoms, and its marks are the means around their 10% and 90% points. Its count includes its share of the bonds, so a formally empty shell has one too.", "Energies are from the valence-band top, and states are counted down to −12 eV, or −17 for K 3p and Cl 3p. A shell may have gaps between its marks, so its centre is a mean and needn't be a level. Weight in a distant band can pull a mark far out, and the centre too.", "The shares of the highest filled and the lowest empty state are means over any states that are degenerate with them. Those within 0.3 eV can differ, since a flatter band nearby can outweigh that state.", "The rest of the states lies in shells that aren't named, such as most elements' outer s, or in no orbital, as between the atoms. Most metals' empty p shells aren't projected on, so their neighbours' counts and shares take in part of that weight.", "These states are calculated without spin–orbit coupling, which would split Pt 5d.", "The remaining notes are on the crystal's structure and ground state.", "In our tests on compounds of Rh, Ir, Pd, Pt or Au with oxygen or a halogen, the gap in r²SCAN+rVV10 was typically 30 to 50% narrower than HSE06's, which may itself be too wide.", "With spin–orbit coupling a gap in r²SCAN+rVV10 is usually too narrow, so it needn't be nearer the real one than the gap without."], "structure": {"cell": {"a": 9.661}, "sites": [["K", "8c", 0.25, 0.25, 0.25], ["Pt", "4a", 0, 0, 0], ["Cl", "24e", 0.2407, 0, 0]], "relaxed_in": "r²SCAN+rVV10", "starting_structure": "a measured one from the Crystallography Open Database"}, "values": {"filled_shells": {"K 3p": {"electrons_per_atom": 6.0, "centre_eV": -11.57, "lower_mark_eV": -11.6, "upper_mark_eV": -11.5}, "Pt 5d": {"electrons_per_atom": 8.0, "centre_eV": -3.3, "lower_mark_eV": -4.9, "upper_mark_eV": -0.2}, "Cl 3p": {"electrons_per_atom": 5.4, "centre_eV": -1.75, "lower_mark_eV": -4.5, "upper_mark_eV": -0.3}}, "shares_within_0.3_eV_of_the_valence_band_top_percent": {"Cl 3p": 72, "Pt 5d": 27, "the rest": 1}, "shares_within_0.3_eV_of_the_conduction_band_bottom_percent": {"Cl 3p": 51, "Pt 5d": 41, "the rest": 8}, "shares_of_the_highest_filled_state_percent": {"Cl 3p": 64, "Pt 5d": 35, "the rest": 1}, "shares_of_the_lowest_empty_state_percent": {"Cl 3p": 49, "Pt 5d": 43, "the rest": 8}}, "ground_state": {"method": "r²SCAN+rVV10", "program": "our DFT code", "energy_above_hull_meV_per_atom": 0, "magnetic_order": "none"}, "notes_on_the_results": {"notes": ["The highest energy at which K 3p holds most of the states is −11.50 eV, and the next band begins 6.15 eV above that.", "The remaining notes are on the crystal's structure and ground state.", "An estimate puts this formula's other structure higher. It rests on a stored DFT result in our DFT code's r²SCAN, shifted by a fit to the scale of our DFT code's r²SCAN+rVV10. Only the shift depends on a structure that a learned potential relaxed."]}, "run_times": {"this_property": ["Our DFT code, r²SCAN+rVV10 single point with density of states (9 atoms, 5×5×5 k-mesh, 10×10×10 k-mesh for the density of states): 7 s on 16 vCPUs (AMD EPYC)."]}}